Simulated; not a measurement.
{"formula": "Sn4Se3S", "space_group": "Pm", "property": "band gap under pressure", "method": {"name": "r²SCAN+rVV10, from cells of slightly less and more volume with the shape and atoms relaxed, at 0 K", "program": "dft", "known_error": "In our tests of r²SCAN on nine mostly stiff crystals without moments, the gap's dE/d ln V was on average 1.0 eV from the measured one and its dE/dP 7 meV per GPa, though a soft crystal's error per GPa can be many times that."}, "notes": ["Its molecules, chains or layers are only weakly bound to one another, so the modulus, and any slope per GPa, is rough.", "The slopes leave out spin–orbit coupling, which can change them."], "caution": "Some of these results are doubtful; see the notes after them.", "structure": {"cell": {"a": 4.559, "b": 4.079, "c": 11.425, "beta": 90.15}, "sites": [["Sn", "1a", 0, 0, 0], ["Sn", "1a", 0.2405, 0, 0.502], ["Sn", "1b", 0.4662, 0.5, 0.2595], ["Sn", "1b", 0.7451, 0.5, 0.7711], ["Se", "1a", 0.3438, 0, 0.7416], ["Se", "1a", 0.8715, 0, 0.2362], ["Se", "1b", 0.8398, 0.5, 0.5332], ["S", "1b", 0.3674, 0.5, 0.0335]], "relaxed_in": "r²SCAN+rVV10", "starting_structure": "a calculated one from the Open Quantum Materials Database"}, "values": {"gap_slope_with_pressure_meV_per_GPa": null, "gap_slope_with_log_volume_eV": null, "least_direct_gap_slope_with_log_volume_eV": 4.6, "hydrostatic_bulk_modulus_GPa": 29.3}, "ground_state": {"method": "r²SCAN+rVV10", "program": "dft", "energy_above_hull_meV_per_atom": 3, "band_gap_eV": 0.83, "band_gap_with_spin_orbit_eV": 0.8, "magnetic_order": "none"}, "notes_on_the_results": {"notes": ["With 2% less and more volume (steps of 0.02 in ln V), and the shape and atoms relaxed, the pressure changes by +0.63 and −0.54 GPa, which is a bulk modulus of 29.3 GPa. Each 1% of volume changes a by 0.61%, b by 0.06% and c by 0.32%, and the angles too.", "The r²SCAN+rVV10 gap changes by −55 meV when squeezed and by +63 meV when stretched. Those make no single slope. The squeezed side alone gives a dE/d ln V of 2.73 eV and the stretched side 3.14, and neither counts as a result.", "The least direct gap changes by −91 meV when squeezed and by +93 meV when stretched, so its dE/d ln V is 4.60 eV and its dE/dP is −157.1 meV per GPa.", "The remaining notes are on the crystal's structure and ground state.", "At its size, the gap in r²SCAN+rVV10 is typically 20 to 40% too narrow, by our tests, and can be under half the real one."]}, "run_times": {"this_property": ["r²SCAN+rVV10 relaxation in a fixed cell, 7 runs (8 atoms, 192 k-points): from 12 s (1 step) to 49 s (4 steps) on 16 vCPUs, summing to 4.1 min.", "r²SCAN+rVV10 single point with band energies (8 atoms, 100 k-points, bands at 61 k-points): 10 s on 16 vCPUs (AMD EPYC).", "r²SCAN+rVV10 single point with band energies, 2 runs (8 atoms, 100 k-points, bands at 46 k-points): 19 s each on 4 vCPUs (AMD EPYC).", "Together these used 71 vCPU-minutes."]}}